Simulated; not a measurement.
{"material": "amorphous SiO₂/largely crystalline HfO₂ with an oxide layer of 50% Be and 50% Tm", "family": "dipole layers between amorphous silica and largely crystalline hafnia", "design": {"dopant": "Be", "codopant": "Tm", "share": 50}, "added_cations_1e14_per_cm2": {"Be": 3.63, "Tm": 3.63}, "method": "Learned potentials made this structure. NEP89 quenched the two films, and PET-MAD relaxed them, and then, with every mass set to 25 u, melted the middle of the stack at 5000 K, held it at 3200 K for 4.5 ps, cooled it to 1400 K in 9 ps and then to 100 K, and relaxed it. r²SCAN in our DFT code at 500 eV (PAW, Γ point, dipole correction) then relaxed it for up to 12 steps, towards 0.12 eV/Å. Atoms tagged 0 stayed where the potentials put them, and those tagged 2 moved as one body. The undoped stacks' and crystalline oxides' values were calculated beforehand in our DFT code, with the same PAW files. A threshold shift is the vacuum step of a blank, which is the same stack with a layer of HfO₂, less this stack's. The learned potential is poor for open 4f shells, so it melted Lu in place of Tm, and only the DFT relaxation tells the two apart. There Tm is trivalent, with its 4f electrons held in the core, so their levels are left out of the gap.", "check_against_measurements": "This method missed its check: for six elements, differences between mean shifts were 0.32 V off, where 0.25 was allowed and predicting no change gives 0.44. That supports a large change's direction, and not its size. The other quantities are unchecked. No measured shift was compared for Be. No measured shift was compared for Tm.", "limits": "There is no silicon channel, gate metal or fixed charge, and the layer was put at the interface by hand. The potentials have no explicit long-range electrostatics. PET-MAD's energies favour large dipoles more than r²SCAN's do, so it probably exaggerates differences between layers. The slab's free faces can set its gap. The melt's height is fixed by an assumed volume for each oxide, which the added thickness mostly repeats.", "note": "This is one small glass. Its step scatters from glass to glass by 0.6 to 1.2 V, depending on the layer, so only the mean of many is a prediction. A state's shares are as our DFT code divides it among the atoms, and another division would give other shares.", "caution": "Some of these results are doubtful; see the notes after them.", "zero_of_the_shifts": "The blank only adds HfO₂ to HfO₂, which should shift nothing, yet its vacuum step lies 0.26 ± 0.05 V from that of the stack with no layer, for an unknown cause. So the zero of these shifts is unsure by about that much, and those from the blank were mostly more negative than the measured ones. This layer's mean shift is negative from the blank and positive from the stack with no layer, so the calculation doesn't show which way it moves a threshold.", "threshold_shift_of_all_cells_V": {"mean": -0.06, "standard_error": 0.083, "cells": 127, "mean_from_the_stack_with_no_layer": 0.203}, "r2SCAN": {"vacuum_step_hafnia_less_silica_eV": -0.608, "slab_gap_eV": 4.11, "highest_filled_state_shares": {"Si": 0.01, "O": 0.93, "Hf": 0.04, "Be": 0.02, "Tm": 0.0}, "lowest_empty_state_shares": {"Si": 0.0, "O": 0.38, "Hf": 0.61, "Be": 0.0, "Tm": 0.0}, "threshold_shift_V": -1.304, "largest_force_left_eV_per_angstrom": 0.083, "dopants": {"Be": {"effective_coordination_number": 3.29, "oxygen_bond_angstrom": 1.591, "share_of_its_oxygens_on_Si": 0.36, "share_of_its_oxygens_on_Hf": 0.64}, "Tm": {"effective_coordination_number": 5.67, "oxygen_bond_angstrom": 2.226, "share_of_its_oxygens_on_Si": 0.55, "share_of_its_oxygens_on_Hf": 0.64}}, "Si_O_Si_bridges": 41, "oxygens_on_one_Si": 14, "O_O_bonds": 0}, "structure_from_the_learned_potentials": {"cell_angstrom": [10.5, 10.5, 28.0], "elements": "Si Si O O O O Si Si O Si Si Si O O Si O O O O O Si Si Si O Si Si O O Si Si O Si O O O O O Si Si O O O O O O O O O O O Si O Si O O O Si O O O Si O O O O O O O O Si Si O O O O O O O O Hf Hf O Hf Hf O O Hf O O Hf Hf O O O Hf O O O O O O O Hf O O Hf Hf Hf Hf O O Hf Hf O O O Hf Hf O O O O O O Hf O O Hf Hf O O O O Hf O O Hf O O O Hf O Hf O Be O Tm O Be Be O O O Be Tm O O O Tm O O Tm", "tags": "010100010111011111010101011000001110111100011011101101011010000110011010122222112222222112211212121211111112222112212221112122121212211111221111111111111111111111", "positions_angstrom": [[0.085, 1.847, 6.225], [1.12, 8.242, 9.275], [5.733, 1.923, 8.887], [10.338, 2.949, 12.312], [9.48, 2.924, 5.593], [9.494, 8.159, 6.164], [8.336, 3.964, 6.22], [7.826, 4.304, 15.592], [6.788, 7.422, 5.935], [3.304, 3.074, 11.521], [6.767, 1.869, 10.12], [0.573, 1.51, 11.991], [6.843, 3.628, 5.646], [2.921, 7.15, 11.762], [3.336, 8.509, 10.948], [3.077, 4.589, 12.21], [6.156, 8.677, 12.163], [10.039, 8.453, 13.332], [8.656, 5.58, 6.116], [7.476, 7.071, 13.688], [0.212, 9.227, 6.516], [10.14, 4.205, 11.324], [4.4, 2.756, 8.492], [8.796, 4.942, 11.96], [8.275, 7.118, 6.596], [8.749, 7.929, 9.606], [1.898, 9.09, 10.418], [4.267, 8.167, 5.153], [3.259, 9.254, 5.904], [3.869, 7.798, 8.272], [1.657, 8.867, 5.792], [5.261, 3.991, 5.907], [5.886, 9.122, 15.575], [8.079, 7.369, 10.975], [4.927, 4.319, 17.736], [4.216, 2.88, 5.282], [3.992, 9.793, 11.684], [5.519, 10.172, 12.128], [6.969, 7.293, 12.151], [3.734, 3.217, 9.924], [1.594, 2.156, 5.676], [10.28, 0.24, 6.029], [2.362, 7.375, 8.7], [4.447, 8.098, 9.767], [0.407, 0.566, 13.348], [8.092, 7.309, 8.217], [8.315, 1.601, 9.444], [10.348, 0.742, 10.812], [6.96, 3.34, 10.791], [3.715, 9.208, 7.474], [7.184, 4.434, 11.985], [8.59, 9.504, 9.57], [5.203, 6.975, 5.832], [6.264, 5.808, 11.798], [8.313, 3.641, 7.801], [4.439, 2.636, 12.564], [9.829, 9.886, 13.964], [0.012, 2.103, 7.826], [10.314, 7.418, 9.752], [4.516, 6.73, 7.272], [3.172, 1.799, 5.952], [5.078, 5.465, 5.207], [3.427, 1.845, 7.564], [0.782, 5.348, 11.332], [9.928, 3.708, 9.815], [3.462, 0.288, 5.396], [4.916, 3.97, 7.519], [6.376, 0.637, 11.081], [8.349, 10.436, 14.001], [9.313, 2.744, 8.694], [2.042, 5.872, 12.294], [0.502, 9.185, 8.134], [8.241, 0.52, 17.049], [4.534, 4.23, 21.034], [2.057, 2.475, 22.792], [4.866, 5.98, 22.846], [10.116, 2.473, 22.846], [2.058, 5.977, 22.792], [7.988, 2.685, 15.531], [9.583, 5.891, 17.59], [3.424, 9.477, 21.319], [7.306, 9.478, 22.79], [6.011, 7.726, 22.42], [0.76, 4.222, 22.421], [4.534, 0.728, 21.035], [2.006, 7.728, 20.833], [0.759, 7.724, 22.42], [7.867, 7.34, 16.953], [5.427, 0.477, 13.52], [0.762, 0.723, 22.422], [8.674, 9.476, 21.318], [0.218, 0.942, 17.718], [8.461, 6.071, 19.21], [9.786, 0.724, 21.034], [4.398, 2.396, 17.286], [7.256, 7.723, 20.833], [2.878, 0.733, 16.958], [2.057, 9.475, 22.792], [3.168, 9.491, 19.113], [7.308, 5.979, 22.793], [8.018, 4.313, 17.303], [2.78, 7.85, 16.844], [6.704, 4.085, 18.871], [5.916, 5.9, 19.35], [4.749, 2.612, 15.278], [1.776, 7.708, 18.582], [1.942, 4.514, 18.483], [3.423, 5.979, 21.319], [6.009, 0.726, 22.421], [4.866, 9.476, 22.846], [7.304, 2.475, 22.79], [1.407, 0.963, 15.392], [9.72, 9.533, 17.522], [10.117, 5.974, 22.844], [2.006, 4.226, 20.836], [5.596, 0.793, 17.074], [8.673, 2.473, 21.32], [8.674, 5.974, 21.318], [4.864, 2.48, 22.847], [5.264, 7.186, 17.419], [2.821, 2.54, 18.86], [5.907, 9.383, 18.806], [9.784, 4.222, 21.035], [8.336, 2.385, 19.083], [3.424, 2.478, 21.318], [7.256, 0.726, 20.834], [0.677, 9.402, 18.929], [6.009, 4.228, 22.422], [9.414, 2.449, 17.113], [7.254, 4.228, 20.836], [10.494, 7.675, 17.218], [2.006, 0.728, 20.834], [9.785, 7.725, 21.032], [6.896, 7.591, 18.752], [0.688, 6.052, 18.954], [8.429, 9.409, 19.115], [6.971, 0.622, 18.699], [6.438, 5.085, 15.491], [4.535, 7.728, 21.032], [10.116, 9.474, 22.845], [1.905, 0.574, 18.772], [3.267, 6.069, 19.138], [6.203, 7.184, 15.528], [2.502, 5.179, 16.747], [3.132, 6.469, 16.056], [6.86, 3.834, 13.406], [4.869, 4.389, 14.113], [10.492, 9.91, 15.51], [4.69, 5.88, 18.324], [4.256, 1.602, 13.826], [0.045, 3.98, 17.855], [0.288, 2.487, 15.628], [4.331, 6.391, 14.982], [9.185, 0.264, 10.03], [6.815, 0.679, 15.171], [1.338, 6.1, 13.694], [2.846, 1.186, 14.2], [5.724, 2.304, 18.968], [4.437, 9.311, 17.198], [9.141, 5.272, 15.351], [2.053, 2.044, 11.55], [9.748, 6.459, 13.632]]}, "structure_after_r2SCAN": {"cell_angstrom": [10.5, 10.5, 28.0], "elements": "Si Si O O O O Si Si O Si Si Si O O Si O O O O O Si Si Si O Si Si O O Si Si O Si O O O O O Si Si O O O O O O O O O O O Si O Si O O O Si O O O Si O O O O O O O O Si Si O O O O O O O O Hf Hf O Hf Hf O O Hf O O Hf Hf O O O Hf O O O O O O O Hf O O Hf Hf Hf Hf O O Hf Hf O O O Hf Hf O O O O O O Hf O O Hf Hf O O O O Hf O O Hf O O O Hf O Hf O Be O Tm O Be Be O O O Be Tm O O O Tm O O Tm", "tags": "010100010111011111010101011000001110111100011011101101011010000110011010122222112222222112211212121211111112222112212221112122121212211111221111111111111111111111", "positions_angstrom": [[0.085, 1.847, 6.225], [1.141, 8.252, 9.283], [5.733, 1.923, 8.887], [10.503, 2.833, 12.227], [9.48, 2.924, 5.593], [9.494, 8.159, 6.164], [8.336, 3.964, 6.22], [8.177, 4.094, 15.378], [6.788, 7.422, 5.935], [3.455, 3.022, 11.486], [6.806, 1.782, 10.068], [0.758, 1.42, 11.831], [6.843, 3.628, 5.646], [3.035, 7.077, 11.719], [3.395, 8.463, 10.941], [3.189, 4.501, 12.202], [6.27, 8.511, 12.104], [10.345, 8.314, 12.96], [8.656, 5.58, 6.116], [7.797, 6.97, 13.561], [0.212, 9.227, 6.516], [10.252, 4.118, 11.306], [4.4, 2.756, 8.492], [8.896, 4.818, 11.902], [8.275, 7.118, 6.596], [8.798, 7.871, 9.592], [1.948, 9.058, 10.44], [4.267, 8.167, 5.153], [3.259, 9.254, 5.904], [3.869, 7.798, 8.272], [1.657, 8.867, 5.792], [5.261, 3.991, 5.907], [6.294, 8.948, 15.365], [8.107, 7.153, 10.856], [5.35, 4.095, 17.529], [4.216, 2.88, 5.282], [4.108, 9.704, 11.682], [5.665, 10.023, 12.044], [7.103, 7.138, 12.103], [3.783, 3.286, 9.892], [1.594, 2.156, 5.676], [10.28, 0.24, 6.029], [2.362, 7.375, 8.7], [4.486, 8.073, 9.741], [0.712, 0.401, 13.116], [8.092, 7.309, 8.217], [8.356, 1.547, 9.39], [10.496, 0.749, 10.616], [7.047, 3.248, 10.727], [3.715, 9.208, 7.474], [7.325, 4.269, 11.958], [8.65, 9.44, 9.661], [5.203, 6.975, 5.832], [6.365, 5.631, 11.907], [8.313, 3.641, 7.801], [4.654, 2.577, 12.446], [10.146, 9.711, 13.674], [0.012, 2.103, 7.826], [10.364, 7.363, 9.717], [4.516, 6.73, 7.272], [3.172, 1.799, 5.952], [5.078, 5.465, 5.207], [3.427, 1.845, 7.564], [0.815, 5.341, 11.54], [10.018, 3.712, 9.773], [3.462, 0.288, 5.396], [4.916, 3.97, 7.519], [6.463, 0.48, 10.945], [8.669, 10.275, 13.689], [9.313, 2.744, 8.694], [2.236, 5.816, 12.361], [0.502, 9.185, 8.134], [8.662, 0.276, 16.791], [5.027, 4.003, 20.781], [2.551, 2.248, 22.538], [5.36, 5.752, 22.592], [10.61, 2.245, 22.593], [2.551, 5.75, 22.539], [8.356, 2.474, 15.338], [10.037, 5.65, 17.34], [3.917, 9.249, 21.065], [7.8, 9.251, 22.537], [6.505, 7.498, 22.167], [1.253, 3.995, 22.168], [5.027, 0.5, 20.782], [2.499, 7.5, 20.58], [1.252, 7.496, 22.167], [8.313, 7.21, 16.72], [5.694, 0.367, 13.403], [1.256, 0.496, 22.168], [9.168, 9.248, 21.065], [0.656, 0.69, 17.406], [8.93, 5.866, 18.954], [10.28, 0.497, 20.78], [4.815, 2.167, 17.124], [7.75, 7.496, 20.58], [3.3, 0.478, 16.734], [2.551, 9.248, 22.538], [3.602, 9.273, 18.884], [7.801, 5.751, 22.54], [8.439, 4.109, 17.079], [3.194, 7.672, 16.623], [7.14, 3.867, 18.648], [6.371, 5.678, 19.124], [5.054, 2.412, 15.122], [2.207, 7.48, 18.354], [2.395, 4.295, 18.226], [3.916, 5.752, 21.066], [6.502, 0.499, 22.168], [5.359, 9.249, 22.592], [7.797, 2.248, 22.537], [1.763, 0.71, 15.191], [10.129, 9.271, 17.255], [10.61, 5.746, 22.59], [2.5, 3.999, 20.582], [6.027, 0.594, 16.879], [9.166, 2.246, 21.066], [9.167, 5.747, 21.065], [5.357, 2.252, 22.594], [5.691, 6.997, 17.235], [3.245, 2.312, 18.614], [6.361, 9.177, 18.59], [10.277, 3.995, 20.782], [8.809, 2.153, 18.827], [3.917, 2.251, 21.065], [7.749, 0.498, 20.581], [1.101, 9.172, 18.665], [6.502, 4.0, 22.169], [9.84, 2.226, 16.858], [7.747, 4.0, 20.582], [10.944, 7.428, 16.971], [2.5, 0.501, 20.58], [10.278, 7.498, 20.778], [7.345, 7.383, 18.532], [1.139, 5.808, 18.712], [8.887, 9.19, 18.877], [7.431, 0.401, 18.467], [6.804, 4.917, 15.334], [5.028, 7.501, 20.779], [10.61, 9.246, 22.592], [2.314, 0.327, 18.531], [3.723, 5.846, 18.89], [6.601, 7.02, 15.364], [2.93, 4.979, 16.483], [3.488, 6.321, 15.811], [7.104, 3.562, 13.343], [5.137, 4.258, 14.053], [10.807, 9.652, 15.215], [5.143, 5.667, 18.102], [4.561, 1.503, 13.72], [0.497, 3.746, 17.586], [0.674, 2.262, 15.354], [4.711, 6.289, 14.781], [9.264, 0.236, 9.972], [7.194, 0.5, 14.964], [1.652, 6.087, 13.801], [3.154, 1.013, 13.991], [6.178, 2.086, 18.78], [4.854, 9.129, 16.998], [9.488, 5.048, 15.099], [2.233, 1.973, 11.443], [10.036, 6.336, 13.42]]}, "notes_on_the_results": {"known_limit": "Where our DFT code holds a lanthanide's 4f shell in the core, it uses pslibrary's PAW files with an added f projector. That projector was set by agreement with VASP, so a repeat in VASP isn't wholly independent. "}, "run_times": ["melt and quench of 2 cells with the learned potential PET-MAD, 64 runs (162 atoms): 2,083 to 5,245 s each on 4 vCPUs (AMD EPYC, Intel Xeon).", "r²SCAN relaxation in our DFT code, 128 runs (162 atoms): 116 to 1,040 s each on 16 vCPUs (AMD EPYC, Intel Xeon).", "HSE06 single point in our DFT code, 4 runs (162 atoms): 441 to 1,067 s each on 16 vCPUs (AMD EPYC, Intel Xeon)."]}